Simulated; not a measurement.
{"formula": "Zn2FeWO6", "space_group": "P1", "property": "piezoelectric response", "method": {"name": "r²SCAN+U (U = 2.5 eV on Fe and 3 eV on W), from the Berry phases and stresses of strained cells, the Born charges and the vibrations at Γ, at 0 K, with those charges from Berry phases, and with the electronic permittivity in HSE06, in its magnetic order", "program": "dft", "known_error": "In our tests of r²SCAN on three crystals like wurtzite, d₃₃ was 2 to 20% from the measured one, and a soft crystal's coefficients, or those whose electrons' and atoms' parts largely cancel, can be much further off; none of those tests was on a magnet."}, "notes": ["Perturbation theory here doesn't take r²SCAN with spin, so the electronic permittivity, on which k² and g rest in part, is HSE06's. In our tests HSE06's electronic permittivity was 5% below the measured one in MnO, and 7 to 25% below PBEsol+U's in four oxides.", "The coefficients are the independent ones of one domain, in Voigt's notation, with x along a and y in the plane of a and b. e is for a held strain, and d for a free crystal. Both change sign in the inverted crystal.", "The values leave out spin–orbit coupling.", "The remaining notes are on the crystal's structure and ground state.", "In our tests on oxides, the gap in r²SCAN with a U missed measured ones by 0.5 eV on average, and was about as often too wide as too narrow.", "r²SCAN+U can choose the wrong magnetic order, or give one to a crystal that really has none."], "values": {"largest_longitudinal_e_C_per_m2": 1.22, "largest_longitudinal_d_pC_per_N": 8.8, "largest_shear_d_pC_per_N": 14.0, "size_of_hydrostatic_d_pC_per_N": 1.9, "largest_longitudinal_g_mV_m_per_N": 27.5, "largest_thickness_coupling_k2_percent": 1.9, "largest_shear_thickness_coupling_k2_percent": 5.8, "largest_clamped_film_e31f_C_per_m2": 1.26, "largest_harvesting_figure_GPa": 4.8, "e_C_per_m2": {"e11": -0.43, "e12": 0.43, "e13": 0.06, "e14": -0.22, "e15": 0.64, "e16": 0.08, "e21": 0.18, "e22": 0.05, "e23": 0.13, "e24": 0.4, "e25": 0.01, "e26": 0.25, "e31": -0.54, "e32": -0.52, "e33": 1.2, "e34": -0.22, "e35": -0.01, "e36": -0.12}, "d_pC_per_N": {"d11": -2.6, "d12": 3.4, "d13": 0.5, "d14": -4.2, "d15": 11.8, "d16": 1.1, "d21": 0.9, "d22": -0.6, "d23": 0.5, "d24": 6.9, "d25": 0.6, "d26": 3.4, "d31": -3.5, "d32": -3.7, "d33": 8.5, "d34": -3.6, "d35": -0.4, "d36": -1.3}}, "structure": {"cell": {"a": 5.173, "b": 5.198, "c": 5.505, "alpha": 91.32, "beta": 117.14, "gamma": 119.27}, "sites": [["Zn", "1a", 0, 0, 0], ["Zn", "1a", 0.0673, 0.534, 0.6097], ["Fe", "1a", 0.485, 0.2409, 0.736], ["W", "1a", 0.4946, 0.748, 0.2449], ["O", "1a", 0.0117, 0.6405, 0.9567], ["O", "1a", 0.3155, 0.3617, 0.9542], ["O", "1a", 0.3262, 0.4987, 0.4425], ["O", "1a", 0.5921, 0.9462, 0.965], ["O", "1a", 0.6052, 0.113, 0.4529], ["O", "1a", 0.9393, 0.8259, 0.4436]], "relaxed_in": "r²SCAN+U (U = 2.5 eV on Fe and 3 eV on W)", "starting_structure": "a calculated one from the Alexandria database"}, "ground_state": {"method": "r²SCAN+U", "program": "dft", "energy_above_hull_meV_per_atom": 64, "magnetic_order": "antiferromagnetic"}, "notes_on_the_results": {"notes": ["Elastic constants, with the atoms free and no field: C₁₁ = 276, C₁₂ = 137, C₁₃ = 109, C₂₂ = 240, C₂₃ = 101, C₃₃ = 229, C₄₄ = 55.3, C₅₅ = 51.9 and C₆₆ = 63.8 GPa, among others.", "The longitudinal e is largest in size along (x, y, z) = (0.05, −0.11, 0.99), at +1.22 C/m². Of that, +0.17 comes from the electrons with the atoms held, and +1.05 from the atoms' shifts, to which the vibration at 193 cm⁻¹ (48% Fe, 40% O and 10% Zn, by kinetic energy) gives +0.80.", "A plate's most nearly longitudinal thickness vibration has a coupling k² of up to 1.9%, with the plate's normal along (x, y, z) = (0.19, −0.21, 0.96). Along it, the static permittivity with the cell held is 37.3, and the stiffness against stretching is 221 GPa. A shear thickness vibration's k² is up to 5.8%, with the normal along (x, y, z) = (0.84, −0.38, 0.38). Its motion is along (x, y, z) = (−0.42, −0.40, 0.82), with an e of 0.87 C/m² in size and a stiffness at zero field of 64.4 GPa. The static permittivity along that normal is 21.8.", "In a film that its substrate holds in the plane, the transverse coefficient e₃₁,f, which is the charge on its faces for a stretch in the plane, is up to 1.26 C/m² in size, with the film's normal along (x, y, z) = (0.11, −0.25, 0.96). With that normal, e₃₁,f is −1.26 C/m² for a stretch along (x, y, z) = (0.86, 0.52, 0.03), against −0.99 for one across that. Of the −1.26, −0.18 comes from the electrons with the atoms held, and −1.08 from the atoms' shifts, to which the vibration at 62 cm⁻¹ (85% Zn, by kinetic energy) gives −0.77. The harvesting figure e₃₁,f²/ε is up to 4.8 GPa, with the normal along (x, y, z) = (0.18, −0.36, 0.92), where e₃₁,f is 1.23 C/m² in size and the film's relative permittivity is 35.8.", "In size, the largest longitudinal d is 8.8 pC/N, along (x, y, z) = (0.10, −0.19, 0.98). The largest voltage coefficient g of a plate with electrodes on its faces, which is d over the free crystal's permittivity, both along its normal, is 27.5 mV m/N, along (x, y, z) = (0.38, −0.57, 0.73). The largest shear coefficient of any cut is 14.0 pC/N in size, with the field along (x, y, z) = (0.89, −0.34, 0.29), and the shear in a plane that contains the field. The hydrostatic coefficient, which is the polarisation that an equal pressure on all sides gives, is 1.9 pC/N in size.", "A comparison in PBEsol, with a U of 3.5 eV on Fe and 6.2 eV on W, on the crystal relaxed again, gave no result. Under a small strain the magnetic atoms' orbitals changed their filling, so the response couldn't be followed. That relaxation, and any run in PBEsol with phonons or Berry phases, count in this record's times, but not in its values."]}, "run_times": {"this_property": ["r²SCAN+U finite-difference Γ-point phonons with their ground state (20 atoms, 90 k-points, spin-polarised): 39 min on 16 vCPUs (Intel Xeon).", "r²SCAN+U single point with Berry-phase polarisation, 74 runs (20 atoms, spin-polarised): from 29 s (108 k-points) to 2.6 min (196 k-points) on 16 vCPUs, summing to 85 min.", "HSE06 single point (20 atoms, 24 k-points, spin-polarised): 13 min on 16 vCPUs (Intel Xeon).", "HSE06 DFPT permittivity and Born charges with their ground state (20 atoms, 24 k-points, spin-polarised): 32 min on 32 vCPUs (Intel Xeon).", "PBEsol+U single point, 2 runs (20 atoms, 60 k-points, spin-polarised): 8 to 34 s each on 16 vCPUs.", "PBEsol+U single point, 2 runs (20 atoms, 24 k-points, spin-polarised, light settings): 18 to 24 s each on 4 vCPUs (Intel Xeon).", "PBEsol+U search for the lowest filling of the orbitals, 2 runs (20 atoms, 12 k-points, spin-polarised, light settings): 22 to 78 s each on 4 vCPUs (Intel Xeon).", "PBEsol+U relaxation, 2 runs (20 atoms, spin-polarised): 59 s (196 k-points, 2 steps) and 69 s (60 k-points, 9 steps) on 16 vCPUs (Intel Xeon).", "PBEsol+U single point with band energies, 2 runs (20 atoms, 196 k-points, spin-polarised): 27 s (bands at 14 k-points) and 52 s (bands at 134 k-points) on 16 vCPUs (Intel Xeon).", "PBEsol+U DFPT Γ-point phonons, permittivity and Born charges with their ground state (20 atoms, 90 k-points, 144-point k-mesh for the field's response in a reduced basis, spin-polarised): 2.6 h on 16 vCPUs (Intel Xeon).", "PBEsol+U single point with Berry-phase polarisation, 13 runs (20 atoms, 196 k-points, spin-polarised): 28 to 96 s each on 16 vCPUs, summing to 11 min.", "Together these used 99 vCPU-hours."]}}